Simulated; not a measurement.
{"series": "Rh(CH2CHCH2)3* + H* → Rh(CH2CHCH2)2* + CH3CHCH2*, on the clean faces of conductors", "what_changes": "the face", "about": "These values are gathered from the members' own records, and the series may have further members that aren't given here. A pair of members is compared in the methods that have both. The methods disagree on it if two put it in opposite orders, each by more than any stated margin, and it's otherwise too close to tell if one is within that margin. Signs are counted likewise. A percentage is null where the mean size is within the margin. Agreement between methods doesn't show that they're right.", "quantities": [{"quantity": "the reaction's energy, in eV", "methods_and_checks": ["Plane-wave PAW DFT. rev-vdW-DF2 made the structures and vibrations, from starts that learned potentials proposed, and r²SCAN+rVV10, optB88-vdW and RPBE are single points on those structures. optB88-vdW is close kin to rev-vdW-DF2, so their agreement shows little, and RPBE has no dispersion, so it binds large fragments too weakly. A star marks what is adsorbed. Each fragment is alone in its cell on a clean face, where a film that grows is crowded and rough. Energies are electronic, with no zero-point energy unless they say so. Against 9 binding energies of H, O and small molecules on Ru, Rh and Ir, derived from measurements, the mean absolute error was 0.33 eV (29% of the mean size) in rev-vdW-DF2, 0.49 (43%) in r²SCAN+rVV10, 0.33 (29%) in optB88-vdW and 0.29 (25%) in RPBE. In rev-vdW-DF2, all of them were too strong. RPBE's error is mostly that of NH₃ and two alkanes, which it binds too weakly or not at all. In rev-vdW-DF2, 7 differences between them of over 0.2 eV (0.61 on average) were 25% off, and 100% had the right sign. So rev-vdW-DF2 missed our pass mark (0.2 eV and 25%, with differences under 50% off and 85% right in sign). Trends between faces are barely tested. No measured case had a halogen, a precursor or a large ligand, or was on Mo or a compound. In all 26 whole reactions that were checked against tabulated enthalpies (of metal halides, carbonyls and RuO₄), all four methods put the way from the gaseous precursor to the film too far uphill, by a mean 1.6 to 1.9 eV a molecule (47% to 57% of the mean size). Their spread doesn't show this error, and how it's shared among the steps is unknown."], "members": [{"member": "MnP-type RhSi(011)", "note": "Rh(CH2CHCH2)3* is taken as it lands from the gas, with no full bond from its Rh to the slab. A form with one may be much lower, and may be the one in which it lands on another face.", "rev-vdW-DF2": -2.28, "r²SCAN+rVV10": -2.39, "optB88-vdW": -2.2, "RPBE": -1.66}, {"member": "Rh(100)", "note": "Rh(CH2CHCH2)3* is 0.22 eV higher in rev-vdW-DF2 in the lowest pose found with no bond past the usual limit.", "rev-vdW-DF2": -0.32, "r²SCAN+rVV10": -0.33, "optB88-vdW": -0.35, "RPBE": -0.59}, {"member": "Rh(111)", "rev-vdW-DF2": -0.54, "r²SCAN+rVV10": -0.57, "optB88-vdW": -0.65, "RPBE": -1.05}, {"member": "Rh(211)", "rev-vdW-DF2": -0.84, "r²SCAN+rVV10": -0.82, "optB88-vdW": -0.91, "RPBE": -1.14}, {"member": "RhAl(110)", "note": "Rh(CH2CHCH2)3* is taken as it lands from the gas, with no full bond from its Rh to the slab. A form with one may be much lower, and may be the one in which it lands on another face.", "rev-vdW-DF2": -2.32, "r²SCAN+rVV10": -2.47, "optB88-vdW": -2.22, "RPBE": -1.59}], "agreement": {"margin": 0.05, "all methods but RPBE": {"on_each_member's_sign": {"agree": 5, "disagree": 0}, "on_each_pair's_order": {"agree": 9, "disagree": 0, "too_close_to_tell": 1}}, "all methods": {"on_each_member's_sign": {"agree": 5, "disagree": 0}, "on_each_pair's_order": {"agree": 9, "disagree": 1}}, "r²SCAN+rVV10 against rev-vdW-DF2": {"on_each_member's_sign": {"agree": 5, "disagree": 0}, "on_each_pair's_order": {"agree": 9, "disagree": 0, "too_close_to_tell": 1}, "mean_difference": -0.056, "mean_absolute_difference_as_percent_of_the_mean_size": 5.1, "mean_absolute_difference_in_changes_between_members_as_percent_of_their_mean_size": 7.7}, "optB88-vdW against rev-vdW-DF2": {"on_each_member's_sign": {"agree": 5, "disagree": 0}, "on_each_pair's_order": {"agree": 9, "disagree": 0, "too_close_to_tell": 1}, "mean_difference": -0.006, "mean_absolute_difference_as_percent_of_the_mean_size": 6.2, "mean_absolute_difference_in_changes_between_members_as_percent_of_their_mean_size": 9.9}, "RPBE against rev-vdW-DF2": {"on_each_member's_sign": {"agree": 5, "disagree": 0}, "on_each_pair's_order": {"agree": 9, "disagree": 0, "too_close_to_tell": 1}, "mean_difference": 0.054, "mean_absolute_difference_as_percent_of_the_mean_size": 38.6, "mean_absolute_difference_in_changes_between_members_as_percent_of_their_mean_size": 59.2}}}, {"quantity": "the barrier, as the rise from the reactants to the highest of them, the top and the products, in eV", "methods_and_checks": ["Plane-wave PAW DFT. rev-vdW-DF2 made the structures and vibrations, from starts that learned potentials proposed, and r²SCAN+rVV10, optB88-vdW and RPBE are single points on those structures. optB88-vdW is close kin to rev-vdW-DF2, so their agreement shows little, and RPBE has no dispersion, so it binds large fragments too weakly. A star marks what is adsorbed. Each fragment is alone in its cell on a clean face, where a film that grows is crowded and rough. Energies are electronic, with no zero-point energy unless they say so. Against 15 barriers of small molecules on Ru, Rh, Ir and NiAl, derived from measurements (three are those of functionals that match molecular beams, one of them RPBE), the mean absolute error was 0.41 eV (46% of the mean size) in rev-vdW-DF2, 0.50 (55%) in r²SCAN+rVV10, 0.35 (39%) in optB88-vdW and 0.16 (18%) in RPBE. On average rev-vdW-DF2 put the 7 from the gas 0.56 eV (77%) too low, the 5 splittings on the surface 0.29 eV (31%) too low and the 3 recombinations 0.28 eV (22%) too high. In rev-vdW-DF2, 29 differences between them of over 0.2 eV (0.87 on average) were 58% off, and 86% had the right sign. So rev-vdW-DF2 missed our pass mark (0.2 eV and 25%, with differences under 50% off and 85% right in sign). RPBE met it. Trends between faces are barely tested. No measured case had a halogen, a precursor or a large ligand, or was on Mo or a silicide. In all 26 whole reactions that were checked against tabulated enthalpies (of metal halides, carbonyls and RuO₄), all four methods put the way from the gaseous precursor to the film too far uphill, by a mean 1.6 to 1.9 eV a molecule (47% to 57% of the mean size). Their spread doesn't show this error, and how it's shared among the steps is unknown."], "members": [{"member": "MnP-type RhSi(011)", "note": "Rh(CH2CHCH2)3* is taken as it lands from the gas, with no full bond from its Rh to the slab. A form with one may be much lower, and may be the one in which it lands on another face. ", "r²SCAN+rVV10": 1.14, "optB88-vdW": 1.05, "RPBE": 0.91}, {"member": "Rh(100)", "note": "The saddle's mode hardly changes the reacting Rh–C or C–H distance, so it's mainly another motion, such as a turn, a slide or an approach to the slab. Rh(CH2CHCH2)3* is 0.22 eV higher in rev-vdW-DF2 in the lowest pose found with no bond past the usual limit. ", "rev-vdW-DF2": 1.1, "r²SCAN+rVV10": 1.15, "optB88-vdW": 1.15, "RPBE": 1.08}, {"member": "Rh(111)", "note": "On the lowest proposed path DFT couldn't converge this step's saddle, so the barrier is only an estimate, which may be too high or too low. ", "rev-vdW-DF2": 0.28, "r²SCAN+rVV10": 0.31, "optB88-vdW": 0.24, "RPBE": 0.05}, {"member": "Rh(211)", "rev-vdW-DF2": 1.07, "r²SCAN+rVV10": 1.14, "optB88-vdW": 1.13, "RPBE": 1.27}, {"member": "RhAl(110)", "note": "Rh(CH2CHCH2)3* is taken as it lands from the gas, with no full bond from its Rh to the slab. A form with one may be much lower, and may be the one in which it lands on another face. ", "rev-vdW-DF2": 0.84, "r²SCAN+rVV10": 1.03, "optB88-vdW": 0.74, "RPBE": 0.44}]}]}